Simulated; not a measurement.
{"formula": "Ge3AsP2", "space_group": "C2/m", "property": "refractive index and optical absorption", "method": {"name": "r²SCAN+rVV10 by independent particles, moved to HSE06's gap, without excitons, local fields, phonons or spin–orbit coupling", "program": "dft", "known_error": "In our tests on 54 crystals with direct gaps over 1.2 eV, it missed the refractive index measured below the gap by 3% on average, while Abbe numbers were about a quarter too high, and absorption near the edge was often only half the measured."}, "notes": ["Local fields would lower the index and the absorption most for light polarised perpendicular to its layers. In our tests on four layered semiconductors, that index less the one within the layers was 0.2 to 0.6 too high, so a large birefringence may be half the real one, and a small one many times too small or of the wrong sign.", "The onsets share the error of HSE06's gap. In our tests on 150 semiconductors to which it gave 1 to 4 eV, HSE06 missed the measured gap by 0.3 eV on average, and was up to about 1 eV too narrow in ionic ones.", "Coordinates of k are in the reciprocal axes of the conventional cell."], "caution": "Some of these results are doubtful; see the notes after them.", "structure": {"cell": {"a": 15.775, "b": 3.68, "c": 9.45, "beta": 103.79}, "sites": [["Ge", "4i", 0.069, 0, 0.0923], ["Ge", "4i", 0.2524, 0, 0.7077], ["Ge", "4i", 0.3708, 0, 0.5801], ["As", "4i", 0.3407, 0, 0.958], ["P", "4i", 0.0393, 0, 0.3271], ["P", "4i", 0.3435, 0, 0.3259]], "relaxed_in": "r²SCAN+rVV10", "starting_structure": "a calculated one from the Open Quantum Materials Database"}, "values": {"refractive_index_at_long_wavelengths": 3.41, "electronic_permittivity": 11.6, "refractive_index_at_589_nm": 3.94, "refractive_index_at_589_nm_by_polarisation": {"nearly perpendicular to the bc plane": 3.76, "along b": 3.93, "at 3° from c": 4.14}, "birefringence_at_long_wavelengths": 0.03, "birefringence_at_589_nm": 0.374, "abbe_number": null, "onset_of_direct_absorption_at_1_per_μm_eV": 1.58, "onset_above_band_gap_eV": 0.46, "onset_of_direct_absorption_at_10_per_μm_eV": 2.39, "direct_absorption_at_589_nm_per_μm": 7.5, "efficiency_of_an_ideal_solar_cell_0.5_μm_thick_by_direct_absorption_percent": 22.0}, "ground_state": {"method": "r²SCAN+rVV10", "program": "dft", "energy_above_hull_meV_per_atom": 4, "magnetic_order": "none"}, "notes_on_the_results": {"notes": ["Every transition is moved up by 0.39 eV, which makes the least direct gap 1.28 eV, as in HSE06. The band gap in HSE06 is 1.12 eV, and without phonons nothing is absorbed between the two.", "The transition across r²SCAN+rVV10's least direct gap, at the zone-boundary point k = (1, 0, −0.5), is weak: its Kane energy 2|p|²/m is 0.85 eV, as a mean over polarisations. The first transition at that point whose mean Kane energy is 1 eV or more lies 0.65 eV higher.", "Some polarisation reaches 1 per μm at 1.33 eV, and at 1.90 eV all of them do, a spread of 0.57 eV. The first polarisation lies at 16° from a and the last nearly perpendicular to the ab plane, 78° apart.", "Up to 8 eV, the mean ε₂, smoothed by 0.1 eV, has a peak of 23 at 4.6 eV.", "Light of 589 nm lies above the direct gap, so the index there is the real part of a complex one, which we haven't tested and which can change fast with the wavelength. The mean index rises by 0.2088 from 656 to 486 nm, for an Abbe number of 14.1, which doesn't count, since the crystal absorbs at or near those wavelengths.", "Sunlight (AM1.5G) offers 43.9 mA/cm² above the band gap of 1.12 eV, of which a film 500 nm thick on a mirror, with no reflection at its front, absorbs 29.4 by direct transitions. With only the radiative loss of a perfect absorber with that gap, a film's efficiency would be 22.0%.", "The remaining notes are on the crystal's structure and ground state.", "At its size, the gap in r²SCAN+rVV10 is typically 20 to 40% too narrow, by our tests, and can be under half the real one."]}, "run_times": {"this_property": ["HSE06 single point with band energies (12 atoms, 60 k-points, bands at 6 k-points): 40 s on 16 vCPUs (AMD EPYC).", "r²SCAN+rVV10 single point with independent-particle optics, 2 runs (12 atoms, 120 k-points): 18 s (1 k-point for the optics, 18 empty bands) and 3.9 min (51 empty bands, k·p interpolation between the k-points) on 16 vCPUs (AMD EPYC).", "Together these used 78 vCPU-minutes."]}}